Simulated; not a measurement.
{"formula": "ZrCoBi", "space_group": "F-43m", "property": "Bader charges", "method": {"name": "r²SCAN, with Bader's analysis of the density", "program": "our DFT code", "known_error": "In our tests on over 100 crystals, our DFT code's and VASP's mean charges of an element differed by 0.01 e in the median, and by about 0.3 e at most, in perchlorates, where our DFT code's match a calculation with all the electrons."}, "notes": ["A Bader charge is not an oxidation state: in a salt it's usually smaller, and in an alloy it also counts how the atoms share the space.", "Our own script averages the atoms' charges, and gives any maximum of the density on a bond between two like atoms of a non-metal or metalloid to those atoms.", "The values leave out spin–orbit coupling."], "caution": "The crystal's structure or ground state is in some doubt; see the notes after the results.", "structure": {"cell": {"a": 6.184}, "sites": [["Zr", "4a", 0, 0, 0], ["Co", "4c", 0.25, 0.25, 0.25], ["Bi", "4b", 0.5, 0.5, 0.5]], "relaxed_in": "r²SCAN", "starting_structure": "a calculated one from the Materials Project"}, "values": {"mean_charges_e": {"Zr": 1.46, "Co": -0.91, "Bi": -0.55}, "mean_basin_volumes_Å3": {"Zr": 15.4, "Co": 16.4, "Bi": 27.3}}, "ground_state": {"method": "r²SCAN", "program": "our DFT code", "energy_above_hull_meV_per_atom": 0, "magnetic_order": "none"}, "notes_on_the_results": {"notes": ["The remaining notes are on the crystal's structure and ground state.", "Spin–orbit coupling narrows the gap in r²SCAN little, if at all. In our tests on such compounds of Pb, Bi or Po, that gap was typically 20 to 30% narrower than HSE06's, which may itself be too wide."]}, "run_times": {"this_property": ["Our DFT code, r²SCAN single point with Bader charges (3 atoms, 9×9×9 k-mesh): 8 s on 4 vCPUs (Intel Xeon)."]}}